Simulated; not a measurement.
{"material": "amorphous SiO₂/largely crystalline HfO₂ with an oxide layer of 75% Li and 25% Pb", "family": "dipole layers between amorphous silica and largely crystalline hafnia", "design": {"dopant": "Li", "codopant": "Pb", "share": 25}, "added_cations_1e14_per_cm2": {"Li": 5.44, "Pb": 1.81}, "method": "Learned potentials made this structure. NEP89 quenched the two films, and PET-MAD relaxed them, and then, with every mass set to 25 u, melted the middle of the stack at 5000 K, held it at 3200 K for 4.5 ps, cooled it to 1400 K in 9 ps and then to 100 K, and relaxed it. r²SCAN at 500 eV (PAW, Γ point, dipole correction) then relaxed it for up to 12 steps, towards 0.12 eV/Å. Atoms tagged 0 stayed where the potentials put them, and those tagged 2 moved as one body. The undoped stacks' and crystalline oxides' values were calculated beforehand in the DFT code, with the same PAW files. A threshold shift is the vacuum step of a blank, which is the same stack with a layer of HfO₂, less this stack's.", "check_against_measurements": "This method missed its check: for six elements, differences between mean shifts were 0.32 V off, where 0.25 was allowed and predicting no change gives 0.44. That supports a large change's direction, and not its size. The other quantities are unchecked. No measured shift was compared for Li. No measured shift was compared for Pb.", "limits": "There is no silicon channel, gate metal or fixed charge, and the layer was put at the interface by hand. The potentials have no explicit long-range electrostatics. PET-MAD's energies favour large dipoles more than r²SCAN's do, so it probably exaggerates differences between layers. The slab's free faces can set its gap. The melt's height is fixed by an assumed volume for each oxide, which the added thickness mostly repeats.", "note": "This is one small glass. Its step scatters from glass to glass by 0.6 to 1.2 V, depending on the layer, so only the mean of many is a prediction. A state's shares are as the DFT code divides it among the atoms, and another division would give other shares.", "zero_of_the_shifts": "The blank only adds HfO₂ to HfO₂, which should shift nothing, yet its vacuum step lies 0.26 ± 0.05 V from that of the stack with no layer, for an unknown cause. So the zero of these shifts is unsure by about that much, and those from the blank were mostly more negative than the measured ones.", "threshold_shift_of_all_cells_V": {"mean": -0.996, "standard_error": 0.079, "cells": 126, "mean_from_the_stack_with_no_layer": -0.726}, "r2SCAN": {"vacuum_step_hafnia_less_silica_eV": -0.328, "slab_gap_eV": 4.267, "highest_filled_state_shares": {"O": 0.95, "Si": 0.0, "Hf": 0.05, "Li": 0.0, "Pb": 0.0}, "lowest_empty_state_shares": {"O": 0.44, "Si": 0.05, "Hf": 0.02, "Li": 0.05, "Pb": 0.44}, "threshold_shift_V": -0.406, "largest_force_left_eV_per_angstrom": 0.063, "dopants": {"Li": {"effective_coordination_number": 3.01, "oxygen_bond_angstrom": 1.977, "share_of_its_oxygens_on_Si": 0.72, "share_of_its_oxygens_on_Hf": 0.5}, "Pb": {"effective_coordination_number": 4.21, "oxygen_bond_angstrom": 2.429, "share_of_its_oxygens_on_Si": 0.56, "share_of_its_oxygens_on_Hf": 0.56}}, "Si_O_Si_bridges": 41, "oxygens_on_one_Si": 15, "O_O_bonds": 0}, "structure_from_the_learned_potentials": {"cell_angstrom": [10.5, 10.5, 28.0], "elements": "O O Si O O O O O O O Si O O O Si Si O O Si Si O O Si Si O O Si O Si Si O Si Si Si Si Si O Si Si O Si O Si O O O O O Si O O O O O O Si O O O O O O O Si O O Si O O O O O O Hf Hf Hf O O O Hf O O O O O Hf O O O Hf Hf Hf O O O Hf O O O O O Hf O O O O O O O Hf O O O O Hf O Hf O O Hf Hf O O O Hf O O O O O Hf O Hf Hf Hf Hf O Hf O O O Hf O Hf Li O O O Li Pb Li Li O Li Pb O Li", "tags": "1010001011010010111101101000001110001111111110101111000010000010000101112211222121112211111212222121121221212212111112122111222222211112111222211111111111111", "positions_angstrom": [[8.316, 8.952, 9.908], [10.096, 2.97, 6.05], [0.664, 9.322, 11.012], [10.276, 7.886, 8.173], [8.275, 9.634, 7.529], [0.673, 5.413, 7.291], [8.462, 4.427, 10.482], [6.567, 9.819, 5.385], [1.048, 6.317, 9.728], [0.188, 0.106, 11.869], [7.968, 6.648, 6.399], [4.542, 9.204, 16.983], [10.433, 0.871, 7.594], [6.603, 4.826, 8.391], [8.386, 7.903, 11.377], [10.237, 1.318, 6.04], [4.246, 1.908, 17.223], [8.798, 1.986, 12.387], [8.19, 1.953, 13.897], [2.06, 5.399, 10.6], [8.426, 7.992, 5.543], [3.625, 2.474, 11.2], [7.434, 9.484, 13.762], [3.906, 7.888, 7.949], [3.36, 6.342, 10.966], [9.047, 0.356, 5.415], [1.273, 0.52, 8.425], [5.052, 3.951, 6.569], [8.095, 9.594, 5.917], [8.754, 8.41, 8.481], [7.21, 3.238, 14.118], [3.52, 7.977, 10.988], [3.132, 2.713, 9.699], [2.573, 0.771, 5.885], [4.541, 2.48, 7.02], [5.128, 10.182, 6.05], [2.128, 8.704, 11.431], [10.368, 1.693, 12.015], [9.218, 7.31, 14.258], [8.748, 6.791, 12.756], [7.083, 5.218, 9.988], [4.588, 8.104, 12.191], [8.405, 3.896, 18.04], [2.562, 4.231, 9.602], [1.358, 5.017, 11.979], [2.347, 10.496, 7.321], [6.181, 8.902, 14.579], [4.578, 6.407, 7.8], [9.011, 3.022, 9.797], [10.342, 2.486, 10.59], [5.892, 4.581, 10.878], [7.8, 1.993, 9.662], [7.896, 7.128, 7.968], [5.435, 1.147, 6.732], [3.135, 2.264, 6.224], [9.962, 4.317, 7.012], [0.27, 7.04, 14.569], [4.354, 2.448, 8.626], [2.32, 7.533, 7.71], [6.473, 6.124, 6.042], [8.878, 5.3, 6.289], [1.109, 0.936, 5.204], [4.027, 8.433, 9.5], [0.96, 6.769, 8.185], [9.624, 3.639, 8.459], [4.681, 8.892, 6.935], [5.628, 5.337, 7.192], [1.946, 1.738, 9.196], [3.78, 10.468, 5.126], [10.086, 8.141, 11.285], [8.246, 6.565, 15.392], [0.86, 9.878, 9.493], [5.712, 5.588, 20.864], [6.967, 2.086, 22.445], [6.983, 4.886, 15.279], [5.619, 1.852, 18.739], [8.435, 5.59, 21.05], [5.713, 2.087, 20.863], [5.675, 0.338, 22.82], [1.674, 7.029, 16.27], [5.673, 7.343, 22.819], [0.118, 1.896, 16.97], [7.355, 2.704, 18.251], [2.2, 0.522, 15.564], [0.42, 3.839, 22.811], [9.551, 7.339, 21.338], [5.699, 5.921, 13.952], [9.754, 7.513, 19.285], [2.292, 3.479, 15.553], [3.141, 0.046, 17.236], [1.014, 2.019, 15.176], [6.969, 9.085, 22.445], [7.776, 5.338, 18.542], [3.187, 2.09, 21.059], [5.715, 9.084, 20.862], [9.549, 3.839, 21.337], [0.421, 0.338, 22.812], [4.588, 7.274, 19.249], [8.437, 9.088, 21.051], [4.755, 3.915, 19.065], [7.285, 0.591, 13.937], [4.299, 7.342, 21.349], [9.507, 8.898, 17.188], [8.116, 7.337, 22.868], [2.861, 3.839, 22.872], [1.805, 8.688, 17.367], [5.673, 3.841, 22.82], [2.007, 3.548, 18.512], [8.114, 3.839, 22.864], [1.712, 9.088, 22.445], [0.135, 6.156, 17.211], [0.419, 7.339, 22.812], [1.767, 0.359, 18.702], [9.702, 3.67, 19.032], [5.747, 5.742, 18.666], [6.758, 0.171, 18.419], [0.707, 2.087, 18.799], [0.463, 5.583, 20.855], [9.457, 1.787, 14.822], [1.713, 5.586, 22.444], [6.968, 5.589, 22.445], [9.741, 0.395, 19.179], [4.375, 0.232, 19.241], [6.839, 7.542, 17.964], [9.55, 0.34, 21.339], [3.185, 9.091, 21.059], [2.86, 0.339, 22.874], [3.185, 5.59, 21.058], [0.46, 2.087, 20.857], [8.116, 0.337, 22.867], [4.301, 0.34, 21.35], [8.837, 8.91, 14.369], [4.767, 7.624, 14.119], [0.329, 9.235, 18.72], [5.62, 9.028, 18.63], [4.301, 3.841, 21.348], [0.936, 2.26, 13.073], [3.39, 3.92, 17.162], [5.59, 4.888, 16.711], [0.462, 9.084, 20.857], [8.433, 2.088, 21.051], [1.714, 2.088, 22.444], [2.859, 7.339, 22.872], [8.851, 7.032, 17.549], [5.21, 5.845, 11.972], [2.988, 5.852, 17.14], [7.472, 9.002, 12.205], [7.448, 6.719, 10.572], [1.586, 6.543, 13.309], [5.98, 2.406, 11.36], [7.902, 0.255, 9.221], [0.806, 5.223, 18.869], [2.919, 7.246, 14.62], [2.299, 3.319, 12.444], [8.508, 0.526, 16.936], [8.502, 4.134, 16.449], [9.86, 5.351, 11.764]]}, "structure_after_r2SCAN": {"cell_angstrom": [10.5, 10.5, 28.0], "elements": "O O Si O O O O O O O Si O O O Si Si O O Si Si O O Si Si O O Si O Si Si O Si Si Si Si Si O Si Si O Si O Si O O O O O Si O O O O O O Si O O O O O O O Si O O Si O O O O O O Hf Hf Hf O O O Hf O O O O O Hf O O O Hf Hf Hf O O O Hf O O O O O Hf O O O O O O O Hf O O O O Hf O Hf O O Hf Hf O O O Hf O O O O O Hf O Hf Hf Hf Hf O Hf O O O Hf O Hf Li O O O Li Pb Li Li O Li Pb O Li", "tags": "1010001011010010111101101000001110001111111110101111000010000010000101112211222121112211111212222121121221212212111112122111222222211112111222211111111111111", "positions_angstrom": [[8.284, 8.945, 9.896], [10.096, 2.97, 6.05], [0.576, 9.216, 10.949], [10.276, 7.886, 8.173], [8.275, 9.634, 7.529], [0.673, 5.413, 7.291], [8.385, 4.343, 10.475], [6.567, 9.819, 5.385], [1.048, 6.31, 9.718], [-0.038, -0.063, 11.809], [7.968, 6.648, 6.399], [4.234, 8.471, 16.555], [10.433, 0.871, 7.594], [6.603, 4.826, 8.391], [8.32, 7.812, 11.311], [10.237, 1.318, 6.04], [3.924, 1.216, 17.028], [8.608, 1.832, 12.273], [7.988, 1.816, 13.781], [2.043, 5.361, 10.573], [8.426, 7.992, 5.543], [3.544, 2.493, 11.193], [7.32, 9.3, 13.686], [3.906, 7.888, 7.949], [3.323, 6.303, 10.989], [9.047, 0.356, 5.415], [1.273, 0.52, 8.425], [5.052, 3.951, 6.569], [8.095, 9.594, 5.917], [8.754, 8.41, 8.481], [6.92, 3.055, 13.908], [3.472, 7.944, 11.052], [3.107, 2.726, 9.677], [2.573, 0.771, 5.885], [4.541, 2.48, 7.02], [5.128, 10.182, 6.05], [2.035, 8.638, 11.405], [10.175, 1.529, 11.905], [9.028, 7.058, 14.174], [8.633, 6.653, 12.624], [7.018, 5.171, 9.996], [4.396, 8.079, 12.372], [7.978, 3.295, 17.874], [2.569, 4.246, 9.526], [1.287, 4.909, 11.903], [2.347, 10.496, 7.321], [6.122, 8.738, 14.565], [4.578, 6.407, 7.8], [8.91, 2.965, 9.716], [10.199, 2.318, 10.492], [5.827, 4.577, 10.91], [7.678, 1.985, 9.498], [7.896, 7.128, 7.968], [5.435, 1.147, 6.732], [3.135, 2.264, 6.224], [9.962, 4.317, 7.012], [0.05, 6.674, 14.497], [4.354, 2.448, 8.626], [2.32, 7.533, 7.71], [6.473, 6.124, 6.042], [8.878, 5.3, 6.289], [1.109, 0.936, 5.204], [4.012, 8.387, 9.542], [0.96, 6.769, 8.185], [9.624, 3.639, 8.459], [4.681, 8.892, 6.935], [5.628, 5.337, 7.192], [1.925, 1.754, 9.179], [3.78, 10.468, 5.126], [10.026, 7.996, 11.193], [8.01, 6.233, 15.18], [0.857, 9.868, 9.478], [5.349, 4.876, 20.648], [6.604, 1.374, 22.23], [6.617, 4.619, 15.12], [5.311, 1.136, 18.503], [8.072, 4.878, 20.835], [5.349, 1.375, 20.648], [5.312, -0.374, 22.605], [1.463, 6.381, 16.147], [5.31, 6.631, 22.604], [-0.145, 1.114, 16.75], [7.002, 2.021, 17.799], [1.928, -0.074, 15.352], [0.057, 3.127, 22.596], [9.188, 6.627, 21.123], [5.411, 5.867, 14.052], [9.379, 6.791, 19.081], [2.032, 2.922, 15.382], [2.788, -0.638, 17.026], [0.765, 1.5, 15.002], [6.606, 8.373, 22.23], [7.294, 4.605, 18.571], [2.824, 1.377, 20.844], [5.352, 8.372, 20.646], [9.186, 3.127, 21.122], [0.058, -0.374, 22.597], [4.237, 6.647, 19.035], [8.073, 8.376, 20.836], [4.417, 3.179, 18.862], [7.174, 0.412, 13.852], [3.936, 6.629, 21.134], [9.177, 8.15, 17.005], [7.753, 6.625, 22.653], [2.498, 3.127, 22.656], [1.541, 8.023, 17.25], [5.31, 3.129, 22.605], [1.655, 2.862, 18.314], [7.751, 3.127, 22.648], [1.348, 8.376, 22.23], [-0.078, 5.501, 17.062], [0.056, 6.626, 22.597], [1.43, -0.301, 18.489], [9.297, 2.966, 18.8], [5.337, 5.058, 18.462], [6.445, -0.553, 18.179], [0.349, 1.404, 18.586], [0.1, 4.871, 20.64], [9.219, 1.829, 14.748], [1.35, 4.874, 22.228], [6.605, 4.877, 22.23], [9.389, -0.315, 18.956], [4.049, -0.523, 18.952], [6.461, 6.785, 17.644], [9.187, -0.372, 21.124], [2.821, 8.379, 20.844], [2.497, -0.373, 22.659], [2.822, 4.878, 20.842], [0.096, 1.375, 20.642], [7.753, -0.375, 22.651], [3.938, -0.372, 21.135], [8.726, 8.684, 14.286], [4.505, 7.584, 14.383], [-0.03, 8.519, 18.52], [5.291, 8.3, 18.34], [3.938, 3.129, 21.133], [0.758, 2.042, 12.966], [3.105, 3.243, 17.023], [5.257, 4.223, 16.512], [0.098, 8.372, 20.642], [8.07, 1.376, 20.836], [1.35, 1.376, 22.228], [2.496, 6.627, 22.657], [8.558, 6.22, 17.34], [5.073, 5.837, 12.069], [2.78, 5.193, 17.052], [7.361, 8.873, 12.128], [7.388, 6.686, 10.467], [1.411, 6.475, 13.203], [5.886, 2.365, 11.27], [7.761, 0.209, 9.206], [0.518, 4.534, 18.695], [2.675, 6.872, 14.559], [2.128, 3.208, 12.487], [8.216, -0.197, 16.72], [8.166, 4.026, 16.421], [9.8, 5.261, 11.7]]}, "run_times": ["melt and quench of 2 cells with the learned potential PET-MAD, 64 runs (157 atoms): 3,296 to 5,521 s each on 4 vCPUs (AMD EPYC, Intel Xeon).", "r²SCAN relaxation, 126 runs (157 atoms): 100 to 691 s each on 16 vCPUs (AMD EPYC, Intel Xeon).", "HSE06 single point, 4 runs (157 atoms): 333 to 671 s each on 16 vCPUs (AMD EPYC, Intel Xeon)."]}